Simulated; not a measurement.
{"formula": "YCu2", "space_group": "Imma", "property": "the elastic constants, and the bulk, shear and Young's moduli", "method": {"name": "small strains, starting from the crystal as relaxed in LDA", "program": "our DFT code", "run_in": "LDA", "as_run": ["Our DFT code strained the relaxed crystal, in LDA."], "in_general": "The cell is strained slightly along each independent direction, its atoms are relaxed, and the elastic constants are read from the stresses, in the ground state's own method and magnetic order. The moduli are Hill's means for a dense polycrystal at 0 K. They say how a perfect crystal gives at first, and nothing of when it yields or breaks. Our DFT code, VASP or ABINIT gives the forces and stresses, and our own scripts fit the constants to them. Outside our DFT code they also relax the atoms, and they correct VASP's stress for its cutoff."}, "notes": ["Our DFT code strained the relaxed crystal, in LDA."], "structure": {"cell": {"a": 4.169, "b": 6.647, "c": 7.138}, "sites": [["Y", "4e", 0, 0.25, 0.0453], ["Cu", "8h", 0, 0.0541, 0.6644]], "relaxed_in": "LDA", "starting_structure": "a measured one from the Crystallography Open Database"}, "values": {"bulk_modulus_in_GPa": 103, "shear_modulus_in_GPa": 24, "Young's_modulus_in_GPa": 67}, "notes_on_the_results": {"notes": ["Elastic constants in GPa (atoms relaxed under strains of about 2%, x along a and y in the plane of a and b): C₁₁ = 159, C₁₂ = 75.2, C₁₃ = 109, C₂₂ = 129, C₂₃ = 71.3, C₃₃ = 147, C₄₄ = 16.4, C₅₅ = 33.9, C₆₆ = 18.0.", "A polycrystal, by Hill's mean: bulk modulus 103 GPa, shear modulus 24.2 GPa, Young's modulus 67.3 GPa, Poisson's ratio 0.39."]}, "run_times": {"this_calculation": ["Our DFT code, LDA relaxation in a fixed cell for the elastic constants, 6 runs (6 atoms, 16×16×16 k-mesh): from 49 s to 2.8 min (both of those: 4 steps) on 16 vCPUs, summing to 11 min."]}}